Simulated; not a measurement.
{"series": "Ions by the loss of NtBu from Nb(NtBu)(NEt2)ₙ, in the gas", "what_changes": "the number of NEt2 ligands, n", "about": "These values are gathered from the members' own records, and the series may have further members that aren't given here. A pair of members is compared in the methods that have both. The methods disagree on it if two put it in opposite orders, each by more than any stated margin, and it's otherwise too close to tell if one is within that margin. Signs are counted likewise. A percentage is null where the mean size is within the margin. Agreement between methods doesn't show that they're right.", "quantities": [{"quantity": "the threshold at 0 K of dissociative attachment, with the electron on what is lost, in eV", "methods_and_checks": ["A threshold is the least energy that an electron has to bring for the parts at rest, with no barrier or resonance calculated, and a negative one means that the step gives out energy. Single points in PySCF, in a triple-zeta basis with diffuse functions (quadruple zeta for CCSD(T)), on ωB97X-D3(BJ) structures, with a shared spin–orbit shift and, unless the value is vertical, zero-point energy. A member may never have been made. Each ion has the lowest form that any start reached. Other isomers weren't searched for, and may lie lower. Thresholds of attachment aren't checked against measurements."], "members": [{"member": "e⁻ + Nb(NtBu) → Nb + NtBu⁻", "note": "ωB97M-V is 0.45 eV from CCSD(T) for this value, so the main value is unsure.", "ωB97M-V": 4.76, "PBE0-D3(BJ)": 4.89, "r²SCAN-D4": 4.8, "B2GP-PLYP-D3(BJ)": 5.35, "CCSD(T)": 5.21}, {"member": "e⁻ + Nb(NtBu)(NEt2) → Nb(NEt2) + NtBu⁻", "note": "The singlet of Nb(NtBu)(NEt2) lies too close to its triplet to be sure of its spin.", "ωB97M-V": 4.78, "PBE0-D3(BJ)": 4.72, "r²SCAN-D4": 4.66, "B2GP-PLYP-D3(BJ)": 5.25}, {"member": "e⁻ + Nb(NtBu)(NEt2)2 → Nb(NEt2)2 + NtBu⁻", "ωB97M-V": 5.07, "PBE0-D3(BJ)": 4.94, "r²SCAN-D4": 4.9, "B2GP-PLYP-D3(BJ)": 5.49}, {"member": "e⁻ + Nb(NtBu)(NEt2)3 → Nb(NEt2)3 + NtBu⁻", "ωB97M-V": 5.32, "PBE0-D3(BJ)": 5.29, "r²SCAN-D4": 5.23, "B2GP-PLYP-D3(BJ)": 5.89}], "agreement": {"margin": 0.05, "all methods": {"on_each_member's_sign": {"agree": 4, "disagree": 0}, "on_each_pair's_order": {"agree": 4, "disagree": 0, "too_close_to_tell": 2}}, "PBE0-D3(BJ) against ωB97M-V": {"on_each_member's_sign": {"agree": 4, "disagree": 0}, "on_each_pair's_order": {"agree": 4, "disagree": 0, "too_close_to_tell": 2}, "mean_difference": -0.0225, "mean_absolute_difference_as_percent_of_the_mean_size": 1.8, "mean_absolute_difference_in_changes_between_members_as_percent_of_their_mean_size": 41.1}, "r²SCAN-D4 against ωB97M-V": {"on_each_member's_sign": {"agree": 4, "disagree": 0}, "on_each_pair's_order": {"agree": 5, "disagree": 0, "too_close_to_tell": 1}, "mean_difference": -0.085, "mean_absolute_difference_as_percent_of_the_mean_size": 2.1, "mean_absolute_difference_in_changes_between_members_as_percent_of_their_mean_size": 33.5}, "B2GP-PLYP-D3(BJ) against ωB97M-V": {"on_each_member's_sign": {"agree": 4, "disagree": 0}, "on_each_pair's_order": {"agree": 5, "disagree": 0, "too_close_to_tell": 1}, "mean_difference": 0.512, "mean_absolute_difference_as_percent_of_the_mean_size": 10.3, "mean_absolute_difference_in_changes_between_members_as_percent_of_their_mean_size": 31.0}}}, {"quantity": "the threshold at 0 K of dissociative ionisation, in eV", "methods_and_checks": ["A threshold is the least energy that an electron has to bring for the parts at rest, with no barrier or resonance calculated, and a negative one means that the step gives out energy. Single points in PySCF, in a triple-zeta basis with diffuse functions (quadruple zeta for CCSD(T)), on ωB97X-D3(BJ) structures, with a shared spin–orbit shift and, unless the value is vertical, zero-point energy. A member may never have been made. Each ion has the lowest form that any start reached. Other isomers weren't searched for, and may lie lower. The check that follows covers only the members that are marked as within it. On 16 measured thresholds of dissociative ionisation (of halomethanes, three hydrides and three carbonyls), ωB97M-V is off by a mean of 0.25 eV (2.1%), which passes the limit of 3% that was set beforehand, as do its trends."], "members": [{"member": "e⁻ + Nb(NtBu) → Nb⁺ + NtBu + 2 e⁻", "note": "ωB97M-V is 0.67 eV from CCSD(T) for this value, so the main value is unsure. CCSD(T) is unsure, since its triples move it by 0.75 eV for this value. Its own record has more doubts.", "ωB97M-V": 11.63, "PBE0-D3(BJ)": 11.97, "r²SCAN-D4": 12.16, "B2GP-PLYP-D3(BJ)": 12.25, "CCSD(T)": 12.3}, {"member": "e⁻ + Nb(NtBu)(NEt2) → Nb(NEt2)⁺ (rearranged) + NtBu + 2 e⁻", "note": "Nb(NEt2)⁺ has 2 new Nb–C contacts at a bonding distance (2.71, 2.73 Å). So this value isn't comparable with an intact ion's. The singlet of Nb(NtBu)(NEt2) lies too close to its triplet to be sure of its spin.", "ωB97M-V": 10.62, "PBE0-D3(BJ)": 10.6, "r²SCAN-D4": 10.7, "B2GP-PLYP-D3(BJ)": 11.07}, {"member": "e⁻ + Nb(NtBu)(NEt2)2 → Nb(NEt2)2⁺ (rearranged) + NtBu + 2 e⁻", "note": "Nb(NEt2)2⁺ has 1 new Nb–C contact at a bonding distance (2.66 Å). So this value isn't comparable with an intact ion's.", "ωB97M-V": 10.82, "PBE0-D3(BJ)": 10.61, "r²SCAN-D4": 10.61, "B2GP-PLYP-D3(BJ)": 11.09}, {"member": "e⁻ + Nb(NtBu)(NEt2)3 → Nb(NEt2)3⁺ (rearranged) + NtBu + 2 e⁻", "note": "Nb(NEt2)3⁺ has 1 new Nb–C contact at a bonding distance (2.60 Å). So this value isn't comparable with an intact ion's.", "ωB97M-V": 10.46, "PBE0-D3(BJ)": 10.29, "r²SCAN-D4": 10.26, "B2GP-PLYP-D3(BJ)": 10.78}], "agreement": {"margin": 0.05, "all methods": {"on_each_member's_sign": {"agree": 4, "disagree": 0}, "on_each_pair's_order": {"agree": 5, "disagree": 1}}, "PBE0-D3(BJ) against ωB97M-V": {"on_each_member's_sign": {"agree": 4, "disagree": 0}, "on_each_pair's_order": {"agree": 5, "disagree": 0, "too_close_to_tell": 1}, "mean_difference": -0.015, "mean_absolute_difference_as_percent_of_the_mean_size": 1.7, "mean_absolute_difference_in_changes_between_members_as_percent_of_their_mean_size": 48.5}, "r²SCAN-D4 against ωB97M-V": {"on_each_member's_sign": {"agree": 4, "disagree": 0}, "on_each_pair's_order": {"agree": 5, "disagree": 1}, "mean_difference": 0.05, "mean_absolute_difference_as_percent_of_the_mean_size": 2.3, "mean_absolute_difference_in_changes_between_members_as_percent_of_their_mean_size": 67.4}, "B2GP-PLYP-D3(BJ) against ωB97M-V": {"on_each_member's_sign": {"agree": 4, "disagree": 0}, "on_each_pair's_order": {"agree": 5, "disagree": 0, "too_close_to_tell": 1}, "mean_difference": 0.415, "mean_absolute_difference_as_percent_of_the_mean_size": 3.8, "mean_absolute_difference_in_changes_between_members_as_percent_of_their_mean_size": 31.8}}}, {"quantity": "the threshold at 0 K of dissociative attachment, with the electron on what remains, in eV", "methods_and_checks": ["A threshold is the least energy that an electron has to bring for the parts at rest, with no barrier or resonance calculated, and a negative one means that the step gives out energy. Single points in PySCF, in a triple-zeta basis with diffuse functions (quadruple zeta for CCSD(T)), on ωB97X-D3(BJ) structures, with a shared spin–orbit shift and, unless the value is vertical, zero-point energy. A member may never have been made. Each ion has the lowest form that any start reached. Other isomers weren't searched for, and may lie lower. Thresholds of attachment aren't checked against measurements."], "members": [{"member": "e⁻ + Nb(NtBu) → Nb⁻ + NtBu", "note": "One determinant may give only part of the spin–orbit lowering of the free Nb⁻, so thresholds that produce it may be too high.", "ωB97M-V": 4.34, "PBE0-D3(BJ)": 4.6, "r²SCAN-D4": 4.61, "B2GP-PLYP-D3(BJ)": 4.91, "CCSD(T)": 4.68}, {"member": "e⁻ + Nb(NtBu)(NEt2) → Nb(NEt2)⁻ + NtBu", "note": "The singlet of Nb(NtBu)(NEt2) lies too close to its triplet to be sure of its spin. In the reference determinant of B2GP-PLYP-D3(BJ), Nb(NEt2)⁻ is a mixture of spins (⟨S²⟩ is 4.11, against 3.75 for a pure quartet), which makes B2GP-PLYP-D3(BJ) less sure.", "ωB97M-V": 4.46, "PBE0-D3(BJ)": 4.56, "r²SCAN-D4": 4.61, "B2GP-PLYP-D3(BJ)": 5.02}, {"member": "e⁻ + Nb(NtBu)(NEt2)2 → Nb(NEt2)2⁻ + NtBu", "note": "The double hybrid lies 0.63 eV outside the other functionals' range for this value. Either side may be wrong, as where one determinant describes a species badly. In the reference determinant of B2GP-PLYP-D3(BJ), Nb(NEt2)2⁻ is a mixture of spins (⟨S²⟩ is 2.73, against 2.00 for a pure triplet), which makes B2GP-PLYP-D3(BJ) less sure.", "ωB97M-V": 5.03, "PBE0-D3(BJ)": 5.03, "r²SCAN-D4": 5.08, "B2GP-PLYP-D3(BJ)": 5.72}, {"member": "e⁻ + Nb(NtBu)(NEt2)3 → Nb(NEt2)3⁻ + NtBu", "note": "The double hybrid lies 0.72 eV outside the other functionals' range for this value. Either side may be wrong, as where one determinant describes a species badly.", "ωB97M-V": 5.28, "PBE0-D3(BJ)": 5.18, "r²SCAN-D4": 5.23, "B2GP-PLYP-D3(BJ)": 6.0}], "agreement": {"margin": 0.05, "all methods": {"on_each_member's_sign": {"agree": 4, "disagree": 0}, "on_each_pair's_order": {"agree": 5, "disagree": 0, "too_close_to_tell": 1}}, "PBE0-D3(BJ) against ωB97M-V": {"on_each_member's_sign": {"agree": 4, "disagree": 0}, "on_each_pair's_order": {"agree": 5, "disagree": 0, "too_close_to_tell": 1}, "mean_difference": 0.065, "mean_absolute_difference_as_percent_of_the_mean_size": 2.4, "mean_absolute_difference_in_changes_between_members_as_percent_of_their_mean_size": 34.8}, "r²SCAN-D4 against ωB97M-V": {"on_each_member's_sign": {"agree": 4, "disagree": 0}, "on_each_pair's_order": {"agree": 5, "disagree": 0, "too_close_to_tell": 1}, "mean_difference": 0.105, "mean_absolute_difference_as_percent_of_the_mean_size": 2.7, "mean_absolute_difference_in_changes_between_members_as_percent_of_their_mean_size": 31.3}, "B2GP-PLYP-D3(BJ) against ωB97M-V": {"on_each_member's_sign": {"agree": 4, "disagree": 0}, "on_each_pair's_order": {"agree": 6, "disagree": 0}, "mean_difference": 0.635, "mean_absolute_difference_as_percent_of_the_mean_size": 13.3, "mean_absolute_difference_in_changes_between_members_as_percent_of_their_mean_size": 17.7}}}]}